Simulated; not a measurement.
{"material": "amorphous Y₀.₉La₀.₁O₀.₉₁N₀.₃₉ on monolayer MoS₂", "family": "amorphous insulators on monolayer channels", "design": {"channel": "MoS2", "host": "Y", "guest": "La", "share": 0.1, "nitrogen": 0.3}, "what": "one periodic stack of partly crystallised Y₀.₉La₀.₁O₀.₉₁N₀.₃₉ and monolayer MoS₂, with two interfaces", "formula": "La5Mo12Y43H8N20O46S24", "method": "A stack is periodic, with one perfect trigonal prismatic sheet of 12 formula units between the two faces of a film of the insulator. The film was melted and quenched alone by the learned potential PET-MAD, with every mass set to 25 u, and four hydrogens on each face, which extra anions balance (two H₂O in an oxide). Restraints kept it within 21 Å, the anions apart, and each hydrogen on an anion near its face. That potential, with D3's dispersion, laid the sheet on the film and set the stack's height. Then r²SCAN+rVV10 relaxed its atoms for up to about eight steps at Γ, and r²SCAN at one other k-point lined up the sheet and the film's middle by the potentials at their atoms. The insulator's edges are medians over 6 cells of the glass alone, which PET-MAD quenched and r²SCAN relaxed. They are from PBE0 with 1/ε∞ of exact exchange, in one snapshot of PET-MAD's zero-point and 300 K vibrations. The sheet is cut from the 2H crystal, as r²SCAN+rVV10 relaxes that. Its edges are the free sheet's in HSE06, each moved as spin–orbit coupling moves r²SCAN's. The code is our DFT code, but for the crystal, the spin–orbit shifts and the glass's ε∞, which are VASP's.", "check_against_measurements": {"summary": "This method failed its check, against 20 barriers for holes by photoemission on MoS₂ and WS₂ of one or more layers. A change of insulator was 1.31 eV off (root mean square), where 0.5 was allowed and predicting no change gives 1.28. The values were 1.0 eV off, and the worst, one each of TiO₂ and ZnO, 2.5 eV. Three changes of channel on silica were 0.95 eV off, against 0.57. Six conduction edges by internal photoemission were from 0.4 eV too low to 1.4 eV too high. These figures are from before hydrogen was tethered to the anions in the melt. The channel's gap, which the barrier for electrons subtracts, is unchecked, as are the density, the permittivity and the bonds.", "properties": {}}, "caveats": ["The barriers rest on the dipoles of the film's faces, which the potential and the assumed amount of hydrogen set, and the standard errors leave that out. The potential feels no long-range field, and nothing keeps a film unpolarised. So a stack's barriers are for the film's middle, between faces whose own can differ by 2 eV. An insulator that is grown on a sheet may meet it quite differently, and its screening of the sheet's gap isn't included.", "A stack has a gap if r²SCAN gives it over 0.3 eV at its one k-point. The others are averaged in, and the mean is unsound if they are the majority.", "By our own rule, a cell is partly crystallised if its cations' strongest Bragg peak is over half a perfect crystal's. Glassy ones have 0.15 to 0.4 of it, and some lie between.", "The hybrid's gaps of these glasses can miss those of real films by about 2 eV either way. Silica's is 9.9 eV against a measured 8.9 (Afanas'ev and Stesmans, 2000).", "The quick quench leaves defects in some films, such as molecules of water, or silicon with under four anions."], "this_stack": {"electron_barrier_ev": null, "hole_barrier_ev": null, "r2scan_gap_at_one_k_point_ev": 0.107}, "mean_of_all_stacks": {"electron_barrier_ev": null, "hole_barrier_ev": null, "percent_with_a_gap": 0.0}, "partly_crystallised": true, "strongest_bragg_peak_of_the_cations": 0.675, "closest_pair_across_without_hydrogen": {"atoms": "S–N", "angstrom": 2.86}, "hydrogens_on_no_anion": 0, "oxygens_with_two_or_more_hydrogens": 0, "quench_ps": 14.4, "structure_from_learned_potential": {"lattice_angstrom": [[11.0, 0.0, 0.0], [-5.5, 9.526, 0.0], [0.0, 0.0, 25.58]], "sites_fractional": [["Mo", 0.1909, 0.6926, 0.0656], ["S", 0.8534, 0.3568, 0.006], ["S", 0.8589, 0.3599, 0.1267], ["Mo", 0.3583, 0.0267, 0.0663], ["S", 0.0253, 0.6932, 0.0054], ["S", 0.0248, 0.6914, 0.1276], ["Mo", 0.1927, 0.1935, 0.0651], ["S", 0.8613, 0.8608, 0.0077], ["S", 0.8591, 0.8605, 0.1273], ["Mo", 0.3595, 0.5268, 0.0642], ["S", 0.0254, 0.1933, 0.004], ["S", 0.0269, 0.1952, 0.1262], ["Mo", 0.5265, 0.8625, 0.0667], ["S", 0.192, 0.5267, 0.0036], ["S", 0.1888, 0.5221, 0.1235], ["Mo", 0.525, 0.3605, 0.0649], ["S", 0.1912, 0.0244, 0.0048], ["S", 0.1928, 0.028, 0.1271], ["Mo", 0.6928, 0.692, 0.066], ["S", 0.3587, 0.3592, 0.0036], ["S", 0.359, 0.3619, 0.1256], ["Mo", 0.8585, 0.0283, 0.0663], ["S", 0.5289, 0.6991, 0.0056], ["S", 0.5278, 0.6936, 0.1249], ["Mo", 0.69, 0.1922, 0.0668], ["S", 0.3594, 0.8613, 0.0065], ["S", 0.3577, 0.8596, 0.127], ["Mo", 0.8581, 0.5265, 0.066], ["S", 0.5245, 0.1919, 0.0051], ["S", 0.5238, 0.1953, 0.1268], ["Mo", 0.0273, 0.8586, 0.067], ["S", 0.6932, 0.5272, 0.0041], ["S", 0.6907, 0.5255, 0.1266], ["Mo", 0.0231, 0.3582, 0.0643], ["S", 0.6914, 0.0277, 0.0055], ["S", 0.6928, 0.0279, 0.1279], ["La", 0.2645, 0.1185, 0.506], ["O", 0.6354, 0.2915, 0.5509], ["Y", 0.5163, 0.414, 0.5853], ["Y", 0.2081, 0.9221, 0.7446], ["O", 0.9397, 0.7489, 0.8727], ["N", 0.2791, 0.2704, 0.5777], ["Y", 0.2909, 0.2998, 0.3883], ["O", 0.4135, 0.8729, 0.3656], ["Y", 0.9676, 0.6211, 0.4344], ["N", 0.1929, 0.8487, 0.2717], ["Y", 0.6105, 0.5846, 0.4579], ["N", 0.193, 0.4228, 0.426], ["Y", 0.0993, 0.0062, 0.8655], ["Y", 0.6528, 0.9761, 0.3857], ["O", 0.3693, 0.6264, 0.3228], ["Y", 0.9655, 0.6487, 0.3053], ["O", 0.5126, 0.063, 0.2524], ["O", 0.6385, 0.1372, 0.6703], ["Y", 0.6509, 0.2612, 0.452], ["O", 0.6256, 0.7492, 0.4051], ["Y", 0.6288, 0.3847, 0.3331], ["N", 0.9393, 0.2534, 0.7929], ["Y", 0.5074, 0.5512, 0.7075], ["Y", 0.4149, 0.8369, 0.28], ["N", 0.8609, 0.072, 0.4336], ["Y", 0.2166, 0.2424, 0.7546], ["N", 0.2262, 0.2303, 0.8467], ["N", 0.7145, 0.2055, 0.3691], ["O", 0.2301, 0.9208, 0.8345], ["O", 0.2505, 0.7722, 0.7032], ["O", 0.6576, 0.4399, 0.4156], ["Y", 0.5366, 0.0769, 0.5952], ["Y", 0.1837, 0.5694, 0.7401], ["N", 0.3381, 0.6364, 0.2237], ["Y", 0.7595, 0.7553, 0.9042], ["Y", 0.8624, 0.2332, 0.7058], ["O", 0.1132, 0.2789, 0.3316], ["Y", 0.2675, 0.9524, 0.3875], ["Y", 0.5165, 0.9071, 0.7099], ["O", 0.7958, 0.4153, 0.2793], ["O", 0.7124, 0.7664, 0.822], ["O", 0.0364, 0.547, 0.3633], ["O", 0.4404, 0.0175, 0.7582], ["La", 0.8649, 0.0789, 0.5307], ["O", 0.8449, 0.7137, 0.4681], ["O", 0.4315, 0.5504, 0.6229], ["Y", 0.3313, 0.0919, 0.2588], ["O", 0.9059, 0.1824, 0.2436], ["O", 0.3628, 0.7971, 0.8882], ["O", 0.0176, 0.6439, 0.7796], ["O", 0.7579, 0.6203, 0.3209], ["N", 0.2959, 0.9688, 0.5738], ["N", 0.5263, 0.5798, 0.8914], ["N", 0.986, 0.4762, 0.8943], ["N", 0.6676, 0.9106, 0.3009], ["Y", 0.1258, 0.691, 0.8607], ["Y", 0.9483, 0.9247, 0.4282], ["Y", 0.7351, 0.1951, 0.2764], ["O", 0.7713, 0.691, 0.7096], ["O", 0.45, 0.6989, 0.7457], ["O", 0.0241, 0.8087, 0.3726], ["O", 0.2117, 0.204, 0.2448], ["O", 0.0109, 0.958, 0.7804], ["O", 0.2582, 0.4294, 0.7117], ["O", 0.7777, 0.3742, 0.7316], ["N", 0.4622, 0.3941, 0.768], ["N", 0.3015, 0.1326, 0.706], ["O", 0.5957, 0.9377, 0.8233], ["Y", 0.472, 0.7048, 0.832], ["N", 0.9457, 0.6178, 0.5934], ["Y", 0.9574, 0.305, 0.4003], ["O", 0.0195, 0.3215, 0.565], ["O", 0.3773, 0.1585, 0.3384], ["Y", 0.1787, 0.7705, 0.6232], ["Y", 0.4646, 0.0227, 0.8426], ["Y", 0.5334, 0.249, 0.7306], ["N", 0.1956, 0.7603, 0.4494], ["Y", 0.8709, 0.7313, 0.7881], ["La", 0.8196, 0.3795, 0.8213], ["Y", 0.8741, 0.7604, 0.5531], ["O", 0.4281, 0.0649, 0.4573], ["O", 0.6144, 0.9905, 0.5345], ["Y", 0.8755, 0.9168, 0.6763], ["La", 0.0998, 0.3443, 0.8714], ["O", 0.452, 0.8514, 0.626], ["Y", 0.3716, 0.8692, 0.5022], ["O", 0.0102, 0.976, 0.5132], ["O", 0.4082, 0.6856, 0.5096], ["N", 0.8868, 0.3981, 0.4701], ["Y", 0.0087, 0.1019, 0.2802], ["Y", 0.4626, 0.3633, 0.8514], ["Y", 0.8113, 0.0095, 0.8078], ["Y", 0.8388, 0.5466, 0.6755], ["O", 0.0448, 0.155, 0.6697], ["Y", 0.2592, 0.6357, 0.3922], ["Y", 0.5986, 0.678, 0.3266], ["Y", 0.2005, 0.0829, 0.6322], ["Y", 0.8777, 0.4105, 0.555], ["La", 0.2445, 0.447, 0.5095], ["N", 0.7919, 0.8849, 0.5965], ["O", 0.2249, 0.566, 0.825], ["Y", 0.5548, 0.7578, 0.5793], ["O", 0.4504, 0.4358, 0.3202], ["O", 0.174, 0.0853, 0.4194], ["O", 0.7554, 0.9904, 0.7209], ["O", 0.6379, 0.6121, 0.5428], ["Y", 0.2764, 0.4278, 0.2739], ["Y", 0.1736, 0.3677, 0.6329], ["O", 0.6079, 0.4253, 0.6614], ["O", 0.4021, 0.3726, 0.4694], ["O", 0.0274, 0.4461, 0.6728], ["N", 0.8973, 0.0032, 0.8907], ["N", 0.583, 0.2521, 0.8368], ["O", 0.0631, 0.8653, 0.665], ["H", 0.7069, 0.9344, 0.2636], ["H", 0.2613, 0.635, 0.201], ["H", 0.1803, 0.8254, 0.232], ["H", 0.4097, 0.6468, 0.1961], ["H", 0.8766, 0.0467, 0.9222], ["H", 0.9234, 0.4731, 0.9243], ["H", 0.3827, 0.7962, 0.9249], ["H", 0.472, 0.5491, 0.9258]]}, "structure_after_r2scan": {"lattice_angstrom": [[11.0, 0.0, 0.0], [-5.5, 9.526, 0.0], [0.0, 0.0, 25.58]], "sites_fractional": [["Mo", 0.2211, 0.6897, 0.0645], ["S", 0.8838, 0.354, 0.0042], ["S", 0.8902, 0.3582, 0.1265], ["Mo", 0.3892, 0.0265, 0.0659], ["S", 0.0558, 0.6913, 0.0037], ["S", 0.0557, 0.6885, 0.1266], ["Mo", 0.2215, 0.1915, 0.0648], ["S", 0.8906, 0.8581, 0.0064], ["S", 0.8901, 0.858, 0.1275], ["Mo", 0.3885, 0.5238, 0.0637], ["S", 0.0533, 0.1879, 0.0032], ["S", 0.0559, 0.1925, 0.126], ["Mo", 0.5568, 0.8592, 0.0675], ["S", 0.2204, 0.5235, 0.0018], ["S", 0.2174, 0.5181, 0.1226], ["Mo", 0.5552, 0.3576, 0.0645], ["S", 0.2218, 0.0236, 0.004], ["S", 0.2227, 0.0267, 0.127], ["Mo", 0.723, 0.6906, 0.0664], ["S", 0.3883, 0.3561, 0.003], ["S", 0.3886, 0.3588, 0.1254], ["Mo", 0.8882, 0.0248, 0.0662], ["S", 0.5594, 0.6968, 0.0055], ["S", 0.5548, 0.6882, 0.1265], ["Mo", 0.7204, 0.1909, 0.0669], ["S", 0.3921, 0.8601, 0.0065], ["S", 0.3863, 0.8578, 0.1268], ["Mo", 0.8889, 0.5235, 0.0649], ["S", 0.5556, 0.1905, 0.0042], ["S", 0.5541, 0.1933, 0.1272], ["Mo", 0.0571, 0.8569, 0.0663], ["S", 0.7227, 0.5256, 0.0035], ["S", 0.7221, 0.5224, 0.1263], ["Mo", 0.0523, 0.3548, 0.0633], ["S", 0.7207, 0.0248, 0.0058], ["S", 0.7229, 0.0255, 0.1283], ["La", 0.2579, 0.1198, 0.5052], ["O", 0.6231, 0.2913, 0.5497], ["Y", 0.5069, 0.4163, 0.5848], ["Y", 0.1984, 0.9224, 0.7438], ["O", 0.9237, 0.7401, 0.8722], ["N", 0.2681, 0.2712, 0.5779], ["Y", 0.2871, 0.3014, 0.3886], ["O", 0.4093, 0.8729, 0.3667], ["Y", 0.9593, 0.6189, 0.4351], ["N", 0.192, 0.8554, 0.2764], ["Y", 0.6065, 0.5834, 0.4576], ["N", 0.1873, 0.4225, 0.4257], ["Y", 0.0865, 0.0071, 0.8627], ["Y", 0.6475, 0.9761, 0.3887], ["O", 0.3641, 0.6282, 0.3223], ["Y", 0.9593, 0.6501, 0.3067], ["O", 0.5108, 0.0656, 0.251], ["O", 0.6285, 0.1411, 0.67], ["Y", 0.6404, 0.2599, 0.4523], ["O", 0.6193, 0.7471, 0.4056], ["Y", 0.6241, 0.3847, 0.3322], ["N", 0.9196, 0.2518, 0.7964], ["Y", 0.4991, 0.5523, 0.7073], ["Y", 0.4151, 0.8407, 0.2823], ["N", 0.8567, 0.0729, 0.4334], ["Y", 0.2074, 0.2414, 0.7525], ["N", 0.2119, 0.2298, 0.8452], ["N", 0.7079, 0.2044, 0.3698], ["O", 0.2173, 0.922, 0.8345], ["O", 0.2478, 0.7784, 0.7023], ["O", 0.6568, 0.443, 0.4138], ["Y", 0.5282, 0.077, 0.5938], ["Y", 0.1763, 0.5746, 0.7388], ["N", 0.3289, 0.6413, 0.2223], ["Y", 0.7468, 0.751, 0.9038], ["Y", 0.8497, 0.2359, 0.7083], ["O", 0.1129, 0.2855, 0.3292], ["Y", 0.2586, 0.9502, 0.3863], ["Y", 0.5062, 0.9101, 0.7092], ["O", 0.7912, 0.4107, 0.2788], ["O", 0.6998, 0.763, 0.823], ["O", 0.0284, 0.5452, 0.3637], ["O", 0.4346, 0.0249, 0.7593], ["La", 0.8589, 0.0822, 0.5301], ["O", 0.8388, 0.713, 0.4686], ["O", 0.4254, 0.5527, 0.623], ["Y", 0.3312, 0.0955, 0.2601], ["O", 0.8936, 0.1648, 0.2424], ["O", 0.3458, 0.7974, 0.8882], ["O", 0.0145, 0.6549, 0.7771], ["O", 0.7497, 0.6199, 0.316], ["N", 0.2863, 0.9699, 0.5732], ["N", 0.5088, 0.5783, 0.893], ["N", 0.9738, 0.4782, 0.8967], ["N", 0.6585, 0.9111, 0.3027], ["Y", 0.1132, 0.6924, 0.8585], ["Y", 0.9423, 0.924, 0.4286], ["Y", 0.7316, 0.1913, 0.2775], ["O", 0.761, 0.6917, 0.7092], ["O", 0.4425, 0.7016, 0.7454], ["O", 0.0117, 0.8045, 0.3721], ["O", 0.2122, 0.2074, 0.2434], ["O", 0.9976, 0.9565, 0.7799], ["O", 0.2503, 0.4314, 0.7123], ["O", 0.7648, 0.3756, 0.7355], ["N", 0.4594, 0.394, 0.7684], ["N", 0.2906, 0.1327, 0.7041], ["O", 0.5844, 0.9369, 0.8262], ["Y", 0.4612, 0.706, 0.8311], ["N", 0.9365, 0.6181, 0.5932], ["Y", 0.9497, 0.3062, 0.4011], ["O", 0.0088, 0.3235, 0.5669], ["O", 0.3791, 0.1634, 0.3378], ["Y", 0.1685, 0.7726, 0.6227], ["Y", 0.4511, 0.0216, 0.8436], ["Y", 0.5217, 0.2493, 0.7248], ["N", 0.1873, 0.7612, 0.4473], ["Y", 0.8586, 0.7296, 0.7866], ["La", 0.7968, 0.3768, 0.8254], ["Y", 0.8655, 0.762, 0.5533], ["O", 0.4198, 0.0646, 0.4561], ["O", 0.6064, 0.9926, 0.5323], ["Y", 0.8657, 0.9189, 0.6772], ["La", 0.0881, 0.3474, 0.8672], ["O", 0.4482, 0.8558, 0.6256], ["Y", 0.3607, 0.869, 0.5013], ["O", 0.0031, 0.9771, 0.5131], ["O", 0.393, 0.6852, 0.5115], ["N", 0.8774, 0.3947, 0.4705], ["Y", 0.0119, 0.1048, 0.2813], ["Y", 0.4468, 0.3605, 0.852], ["Y", 0.7976, 0.007, 0.8083], ["Y", 0.8321, 0.5469, 0.6759], ["O", 0.0379, 0.1573, 0.6718], ["Y", 0.2511, 0.6355, 0.3921], ["Y", 0.594, 0.6793, 0.3272], ["Y", 0.1859, 0.0815, 0.631], ["Y", 0.8658, 0.4093, 0.5554], ["La", 0.2358, 0.4459, 0.5093], ["N", 0.7856, 0.8886, 0.5973], ["O", 0.2138, 0.5694, 0.8238], ["Y", 0.5469, 0.7596, 0.5786], ["O", 0.4467, 0.438, 0.3205], ["O", 0.1673, 0.0845, 0.4169], ["O", 0.7455, 0.9932, 0.7226], ["O", 0.629, 0.6143, 0.5421], ["Y", 0.277, 0.4323, 0.2743], ["Y", 0.1638, 0.368, 0.6333], ["O", 0.6008, 0.4258, 0.6605], ["O", 0.3983, 0.3711, 0.4686], ["O", 0.0147, 0.4483, 0.6754], ["N", 0.8838, 0.9941, 0.8933], ["N", 0.5711, 0.2499, 0.8536], ["O", 0.0537, 0.8648, 0.6658], ["H", 0.7128, 0.9447, 0.2682], ["H", 0.2406, 0.6336, 0.2061], ["H", 0.1823, 0.8281, 0.2372], ["H", 0.3926, 0.6605, 0.1909], ["H", 0.8613, 0.0493, 0.9199], ["H", 0.9033, 0.4842, 0.9212], ["H", 0.3703, 0.7937, 0.9241], ["H", 0.4431, 0.5415, 0.9246]]}, "definitions": "The barrier for holes is the channel's valence edge less the insulator's, and that for electrons is the insulator's conduction edge less the channel's. By our own rule, the glass's valence edge passes over one filled level for every 20 anions, which in oxides usually puts it 0.2 to 0.7 eV under the highest, and with nitrogen can put it further. Its conduction edge passes over up to as many empty levels that are spread over fewer than ten atoms.", "notes_on_the_results": {"why_null": "Most of this design's stacks have no gap, so charge can cross their interfaces and pin the line-up. The mean barriers are left null, as are those of each stack with no gap."}, "run_times": ["r²SCAN and HSE06 on the channel in our DFT code, 2 runs (3 to 12 atoms): 8 to 30 s each on 16 vCPUs (AMD EPYC, Intel Xeon).", "melt, quench and vibrations of the glass with PET-MAD, 6 runs (99 atoms): 1,767 to 1,987 s each on 4 vCPUs (AMD EPYC).", "r²SCAN relaxation of the glass in our DFT code, 6 runs (99 atoms): 132 to 660 s each on 16 vCPUs (AMD EPYC, Intel Xeon).", "levels of the glass in our DFT code, once with HSE06 and twice with dielectric-dependent PBE0, 6 runs (99 atoms): 228 to 455 s each on 16 vCPUs (AMD EPYC).", "melt and quench of the film with PET-MAD, 16 runs (122 atoms): 691 to 2,136 s each on 4 vCPUs (AMD EPYC, Intel Xeon).", "relaxation of the sheet on the film with PET-MAD and D3, 16 runs (158 atoms): 229 to 1,014 s each on 4 vCPUs (AMD EPYC, Intel Xeon).", "r²SCAN+rVV10 relaxation of the stack in our DFT code, 16 runs (158 atoms): 66 to 253 s each on 16 vCPUs (AMD EPYC, Intel Xeon)."]}